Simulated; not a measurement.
{"formula": "CsPbCl3", "space_group": "Pm-3m", "property": "the band gap in LAK, TASK, mTASK or HLE17, semilocal stand-ins for a hybrid", "method": {"name": "a meta-GGA made for gaps, starting from the crystal as relaxed in r²SCAN+rVV10", "program": "VASP 6.6.1", "settings": {"functional": "LAK"}, "run_in": "LAK", "in_general": "Each meta-GGA is self-consistent on the ground state's structure and magnetic order, without spin–orbit coupling. In our tests against measured gaps, mean errors for s–p semiconductors and wide-gap insulators were: TASK +0.1 and −0.5 eV, mTASK +0.4 and +0.5, LAK −0.2 and −2.4, HLE17 −0.3 and −1.7, and r²SCAN −0.6 and −2.5. All were low for oxides with empty d shells, and TASK averaged −0.7 in oxides and fluorides. VASP gives the levels, and our own scripts find the band edges. Any check in GPAW calls Libxc through a wrapper of our own for LAK and HLE17, and makes some of its PAW files afresh."}, "structure": {"cell": {"a": 5.627}, "sites": [["Cs", "1a", 0, 0, 0], ["Pb", "1b", 0.5, 0.5, 0.5], ["Cl", "3c", 0, 0.5, 0.5]], "relaxed_in": "r²SCAN+rVV10", "starting_structure": "a calculated one from the Materials Project"}, "values": {"band_gap_in_LAK_in_eV": 2.65, "excess_of_the_least_direct_gap_over_the_band_gap_in_LAK_in_eV": 0}, "notes_on_the_results": {"notes": ["Band gap in LAK, by VASP, on the structure that r²SCAN+rVV10 gave: 2.65 eV, direct, at R.", "Band gap in r²SCAN+rVV10 itself, by our DFT code in the ground state: 2.31 eV, direct, at R."]}, "run_times": {"this_calculation": ["VASP, LAK ground state and band-edge search (5 atoms, 54 k-points): 1.7 min on 16 vCPUs (AMD EPYC)."]}}